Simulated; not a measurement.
{"material": "amorphous SiO₂ on InAlAs₂", "family": "amorphous insulators on silicon, germanium and other cubic channels", "design": {"channel": "InAlAs2", "host": "Si", "guest": null, "share": 0.1, "nitrogen": 0}, "what": "one periodic stack of amorphous SiO₂ and InAlAs₂(001), with two interfaces", "formula": "Al24In24As40O118Si53", "method": "A stack is periodic, with two abrupt interfaces on InAlAs₂(001), and has no native oxide, interlayer, hydrogen or fixed charge. Both of the channel's faces end in Al and In. The insulator has just enough extra anions to take the electrons of the faces' cut bonds. The channel is an unstrained, ordered cell of eight atoms, and not a random alloy. The insulator was melted and quenched between the faces by the learned potential PET-MAD, with every mass set to 25 u, under restraints that keep the channel whole, its back bonds free of anions, the anions apart and the film unpolarised. Then r²SCAN relaxed it for up to about eight steps at one k-point, with the channel's inner planes held, and lined up the two sides by the potentials at their atoms. The insulator's edges are medians over 6 cells of the glass alone, which PET-MAD quenched and r²SCAN relaxed. They are from PBE0 with 1/ε∞ of exact exchange, in one snapshot of PET-MAD's zero-point and 300 K vibrations. The channel's edges are HSE06's at r²SCAN's lattice, with the valence edge raised as spin–orbit coupling raises r²SCAN's. The code is our DFT code, but for the channel's lattice and spin–orbit shift and the glass's ε∞, which are VASP's.", "check_against_measurements": {"summary": "This method failed its check, against internal photoemission from one group on 12 channels and photoemission from seven groups on silicon. Between channels, a change in the insulator's conduction edge over the channel's valence edge was 0.68 eV off (root mean square), where 0.5 was allowed and predicting no change gives 0.70. A change of insulator was 0.69 eV off for electrons, against 0.64, and 0.87 for holes, against 0.92. Without silica, both were about twice as far off as predicting no change. Against internal photoemission, the conduction edges of insulators other than silica lay 0.5 eV too low on silicon, on average, and 0.5 eV too high on germanium. Barriers for holes were 0.7 eV too high on average, and Al₂O₃'s and HfO₂'s on silicon 0.9 to 2.3 eV too high. Nine of the alloy channels weren't compared, SiGe among them. The channel's gap, which the barrier for electrons subtracts, is unchecked, as are the density, the permittivity and the bonds.", "properties": {}}, "caveats": ["The potential feels no long-range field, and it sets where the ions near the interface end up, and so the interface's dipole. Melting eight pairs again in r²SCAN moved their mean barriers by up to 0.7 eV, and the standard errors leave that out.", "A stack has a gap if r²SCAN gives it over 0.3 eV at its one k-point. The others are averaged in, and the mean is unsound if they are the majority.", "By our own rule, a cell is partly crystallised if its cations' strongest Bragg peak is over half a perfect crystal's. Glassy ones have 0.15 to 0.4 of it, and some lie between.", "The hybrid's gaps of these glasses can miss those of real films by about 2 eV either way. Silica's is 9.9 eV against a measured 8.9 (Afanas'ev and Stesmans, 2000)."], "this_stack": {"electron_barrier_ev": 3.704, "hole_barrier_ev": 4.765, "r2scan_gap_at_one_k_point_ev": 1.552}, "mean_of_all_stacks": {"electron_barrier_ev": 3.453, "hole_barrier_ev": 5.015, "percent_with_a_gap": 90.0}, "partly_crystallised": false, "strongest_bragg_peak_of_the_cations": 0.237, "mean_atom_of_the_channel_faces": {"bonds_to_insulator_anions": 1.938, "bonds_to_insulator_cations": 0.0, "bonds_along_the_face": 0.0, "share_with_under_four_bonds": 0.188}, "largest_force_left_ev_angstrom": 0.141, "quench_ps": 13.8, "structure_from_learned_potential": {"lattice_angstrom": [[11.771, 0.0, 0.0], [0.0, 11.771, 0.0], [0.0, 0.0, 34.009]], "sites_fractional": [["Al", 0.0025, 0.9762, 0.4466], ["In", 0.2131, 0.222, 0.4303], ["Al", 0.013, 0.5006, 0.4435], ["In", 0.2671, 0.7668, 0.4188], ["Al", 0.476, 0.998, 0.4272], ["In", 0.759, 0.2475, 0.4266], ["Al", 0.5374, 0.5013, 0.4325], ["In", 0.773, 0.7754, 0.4248], ["As", 0.0997, 0.3727, 0.3917], ["As", 0.379, 0.1383, 0.3865], ["As", 0.1069, 0.8751, 0.3862], ["As", 0.4005, 0.6158, 0.3904], ["As", 0.6295, 0.377, 0.3847], ["As", 0.9042, 0.1169, 0.393], ["As", 0.6062, 0.8742, 0.3884], ["As", 0.8979, 0.618, 0.3929], ["Al", 0.9958, 0.2471, 0.3462], ["In", 0.2495, 0.9995, 0.3455], ["Al", 0.9995, 0.7449, 0.3461], ["In", 0.2467, 0.4949, 0.3485], ["Al", 0.5022, 0.254, 0.345], ["In", 0.7546, 0.0045, 0.3481], ["Al", 0.5006, 0.7475, 0.3448], ["In", 0.7624, 0.5084, 0.3454], ["As", 0.1142, 0.125, 0.3029], ["As", 0.3858, 0.375, 0.3029], ["As", 0.1142, 0.625, 0.3029], ["As", 0.3858, 0.875, 0.3029], ["As", 0.6142, 0.125, 0.3029], ["As", 0.8858, 0.375, 0.3029], ["As", 0.6142, 0.625, 0.3029], ["As", 0.8858, 0.875, 0.3029], ["Al", 0.0, 0.0, 0.2596], ["In", 0.25, 0.25, 0.2596], ["Al", 0.0, 0.5, 0.2596], ["In", 0.25, 0.75, 0.2596], ["Al", 0.5, 0.0, 0.2596], ["In", 0.75, 0.25, 0.2596], ["Al", 0.5, 0.5, 0.2596], ["In", 0.75, 0.75, 0.2596], ["As", 0.1142, 0.375, 0.2163], ["As", 0.3858, 0.125, 0.2163], ["As", 0.1142, 0.875, 0.2163], ["As", 0.3858, 0.625, 0.2163], ["As", 0.6142, 0.375, 0.2163], ["As", 0.8858, 0.125, 0.2163], ["As", 0.6142, 0.875, 0.2163], ["As", 0.8858, 0.625, 0.2163], ["Al", 0.0, 0.25, 0.1731], ["In", 0.25, 0.0, 0.1731], ["Al", 0.0, 0.75, 0.1731], ["In", 0.25, 0.5, 0.1731], ["Al", 0.5, 0.25, 0.1731], ["In", 0.75, 0.0, 0.1731], ["Al", 0.5, 0.75, 0.1731], ["In", 0.75, 0.5, 0.1731], ["As", 0.1142, 0.125, 0.1298], ["As", 0.3858, 0.375, 0.1298], ["As", 0.1142, 0.625, 0.1298], ["As", 0.3858, 0.875, 0.1298], ["As", 0.6142, 0.125, 0.1298], ["As", 0.8858, 0.375, 0.1298], ["As", 0.6142, 0.625, 0.1298], ["As", 0.8858, 0.875, 0.1298], ["Al", 0.0024, 0.9974, 0.0898], ["In", 0.2487, 0.2524, 0.0841], ["Al", 0.9893, 0.5077, 0.0871], ["In", 0.2468, 0.7551, 0.0872], ["Al", 0.4926, 0.0087, 0.0879], ["In", 0.7463, 0.2578, 0.0849], ["Al", 0.4918, 0.5062, 0.0856], ["In", 0.7434, 0.7577, 0.0865], ["As", 0.0968, 0.3793, 0.0435], ["As", 0.3968, 0.1362, 0.0402], ["As", 0.1185, 0.8846, 0.0441], ["As", 0.3818, 0.6401, 0.0397], ["As", 0.6087, 0.3935, 0.0413], ["As", 0.9098, 0.1381, 0.0521], ["As", 0.5999, 0.8848, 0.0455], ["As", 0.8818, 0.6374, 0.0418], ["Al", 0.9668, 0.3076, 0.99], ["In", 0.2621, 0.0026, 0.0012], ["Al", 0.0032, 0.7647, 0.0003], ["In", 0.2039, 0.5431, 0.0101], ["Al", 0.5127, 0.2659, 0.9931], ["In", 0.7563, 0.0209, 0.0211], ["Al", 0.4945, 0.7755, 0.9937], ["In", 0.7032, 0.5648, 0.0013], ["O", 0.6389, 0.6509, 0.8855], ["Si", 0.058, 0.4258, 0.5761], ["O", 0.8042, 0.5958, 0.9369], ["Si", 0.5903, 0.7636, 0.5744], ["O", 0.203, 0.8689, 0.4937], ["O", 0.8582, 0.4519, 0.7271], ["Si", 0.6116, 0.3589, 0.8107], ["O", 0.9254, 0.852, 0.9708], ["O", 0.542, 0.6073, 0.6652], ["O", 0.8276, 0.5896, 0.7859], ["Si", 0.2004, 0.5422, 0.5078], ["Si", 0.4311, 0.4053, 0.5005], ["O", 0.2672, 0.131, 0.8531], ["O", 0.405, 0.7239, 0.7703], ["O", 0.1663, 0.3933, 0.7796], ["O", 0.2484, 0.7548, 0.7138], ["O", 0.7238, 0.5124, 0.6674], ["Si", 0.0729, 0.3457, 0.8103], ["O", 0.9144, 0.4531, 0.4774], ["O", 0.0076, 0.8054, 0.8269], ["Si", 0.8437, 0.4561, 0.7748], ["Si", 0.1366, 0.7908, 0.6881], ["O", 0.0617, 0.8026, 0.5496], ["Si", 0.2673, 0.4861, 0.7813], ["Si", 0.9367, 0.8535, 0.7365], ["O", 0.888, 0.3661, 0.657], ["O", 0.5849, 0.4669, 0.6], ["Si", 0.0877, 0.8905, 0.8022], ["O", 0.6057, 0.0963, 0.5348], ["O", 0.4222, 0.1541, 0.9062], ["Si", 0.86, 0.0183, 0.6687], ["O", 0.9194, 0.9907, 0.6268], ["O", 0.7488, 0.8067, 0.9255], ["O", 0.5313, 0.4734, 0.5224], ["Si", 0.7586, 0.6883, 0.9035], ["Si", 0.0591, 0.4968, 0.8777], ["O", 0.7234, 0.011, 0.6649], ["O", 0.3118, 0.0726, 0.6953], ["O", 0.6257, 0.2126, 0.9668], ["O", 0.2297, 0.2639, 0.9243], ["Si", 0.7462, 0.6858, 0.7661], ["O", 0.4385, 0.9889, 0.5684], ["Si", 0.5157, 0.0336, 0.7923], ["O", 0.2037, 0.8297, 0.7865], ["O", 0.8831, 0.9737, 0.9035], ["Si", 0.3655, 0.2756, 0.9194], ["O", 0.8649, 0.2006, 0.6062], ["O", 0.3528, 0.9233, 0.4446], ["O", 0.8365, 0.132, 0.8434], ["O", 0.2521, 0.1823, 0.5619], ["O", 0.2629, 0.8544, 0.568], ["O", 0.7478, 0.524, 0.5245], ["O", 0.3222, 0.4882, 0.5004], ["O", 0.4605, 0.0487, 0.8356], ["O", 0.9455, 0.4455, 0.9697], ["Si", 0.9809, 0.7155, 0.86], ["O", 0.5246, 0.9016, 0.7818], ["O", 0.0458, 0.2154, 0.963], ["O", 0.0063, 0.9323, 0.767], ["O", 0.7501, 0.9948, 0.9635], ["O", 0.6776, 0.0579, 0.8768], ["O", 0.074, 0.1378, 0.8901], ["O", 0.8936, 0.9316, 0.7018], ["Si", 0.3592, 0.8448, 0.925], ["O", 0.1506, 0.0431, 0.4495], ["O", 0.3381, 0.9353, 0.6343], ["O", 0.1922, 0.1161, 0.6326], ["O", 0.1065, 0.6763, 0.9745], ["Si", 0.7483, 0.2571, 0.9532], ["O", 0.4079, 0.2819, 0.5199], ["O", 0.143, 0.552, 0.9119], ["O", 0.7424, 0.9733, 0.491], ["O", 0.6992, 0.233, 0.6581], ["O", 0.8392, 0.0362, 0.556], ["O", 0.2263, 0.6686, 0.5249], ["Si", 0.2951, 0.2029, 0.5176], ["O", 0.7262, 0.3969, 0.7883], ["Si", 0.1351, 0.1646, 0.9327], ["Si", 0.0109, 0.6327, 0.6311], ["O", 0.3213, 0.0746, 0.4996], ["O", 0.4636, 0.3925, 0.4545], ["Si", 0.6337, 0.1107, 0.6545], ["Si", 0.9185, 0.0819, 0.5904], ["O", 0.7262, 0.2018, 0.4816], ["O", 0.1147, 0.9941, 0.8306], ["O", 0.3614, 0.4568, 0.7485], ["O", 0.8942, 0.1492, 0.6801], ["O", 0.6867, 0.6394, 0.7263], ["O", 0.6359, 0.7146, 0.7926], ["Si", 0.6966, 0.1322, 0.8362], ["Si", 0.6232, 0.57, 0.512], ["O", 0.2522, 0.7577, 0.9223], ["O", 0.0821, 0.2097, 0.8147], ["O", 0.0466, 0.1018, 0.5754], ["O", 0.0399, 0.598, 0.8463], ["Si", 0.3761, 0.0688, 0.8724], ["O", 0.4604, 0.7782, 0.5917], ["O", 0.519, 0.3162, 0.7786], ["O", 0.5314, 0.0998, 0.6853], ["Si", 0.6597, 0.0861, 0.4915], ["O", 0.4447, 0.0923, 0.7575], ["Si", 0.8558, 0.4796, 0.6805], ["Si", 0.509, 0.6905, 0.8813], ["Si", 0.424, 0.4682, 0.8567], ["O", 0.6604, 0.6895, 0.6068], ["O", 0.3838, 0.8706, 0.9725], ["O", 0.0294, 0.768, 0.7176], ["Si", 0.8819, 0.5004, 0.521], ["O", 0.2063, 0.2615, 0.488], ["Si", 0.4641, 0.3711, 0.7391], ["Si", 0.269, 0.7323, 0.7605], ["O", 0.5954, 0.6919, 0.5334], ["O", 0.0664, 0.5247, 0.6092], ["O", 0.4807, 0.7612, 0.8419], ["O", 0.1403, 0.4627, 0.5403], ["O", 0.4142, 0.3189, 0.9611], ["O", 0.5484, 0.4573, 0.8358], ["Si", 0.8556, 0.9547, 0.5179], ["O", 0.9344, 0.4614, 0.8937], ["O", 0.8251, 0.2653, 0.9922], ["O", 0.6462, 0.0796, 0.796], ["Si", 0.6105, 0.571, 0.6245], ["O", 0.6371, 0.8932, 0.5706], ["Si", 0.4249, 0.1322, 0.7124], ["Si", 0.831, 0.9063, 0.9419], ["O", 0.945, 0.6236, 0.5265], ["Si", 0.8358, 0.2418, 0.6504], ["Si", 0.2547, 0.9826, 0.4736], ["O", 0.1523, 0.9235, 0.6751], ["Si", 0.9426, 0.737, 0.5534], ["O", 0.1086, 0.391, 0.8541], ["O", 0.9491, 0.3933, 0.7964], ["O", 0.8473, 0.6969, 0.8674], ["O", 0.6175, 0.5883, 0.4638], ["O", 0.2154, 0.6103, 0.7724], ["O", 0.9342, 0.5843, 0.6674], ["Si", 0.189, 0.7962, 0.5345], ["O", 0.4155, 0.2698, 0.7123], ["O", 0.9104, 0.8657, 0.4361], ["Si", 0.2473, 0.0129, 0.6584], ["O", 0.1001, 0.3087, 0.597], ["O", 0.9685, 0.9954, 0.4958], ["O", 0.5911, 0.676, 0.98], ["O", 0.1307, 0.5578, 0.4668], ["O", 0.1105, 0.7123, 0.6498], ["Si", 0.6215, 0.5521, 0.6985], ["Si", 0.1375, 0.6846, 0.9269], ["O", 0.5622, 0.063, 0.4594], ["Si", 0.3755, 0.8876, 0.5916], ["O", 0.9307, 0.4204, 0.5567], ["O", 0.8287, 0.7916, 0.7567], ["O", 0.3264, 0.4843, 0.8241], ["O", 0.4746, 0.7736, 0.9173], ["O", 0.5921, 0.0896, 0.6104], ["Si", 0.8128, 0.0839, 0.8889], ["Si", 0.1486, 0.1791, 0.5925], ["O", 0.5654, 0.4459, 0.72], ["O", 0.7475, 0.389, 0.9354], ["O", 0.3943, 0.3635, 0.8844], ["O", 0.0372, 0.7472, 0.9028], ["O", 0.1956, 0.051, 0.9494], ["Si", 0.5113, 0.7731, 0.7958], ["O", 0.8154, 0.187, 0.9198], ["O", 0.9313, 0.702, 0.5998], ["Si", 0.8613, 0.4678, 0.9336], ["O", 0.6431, 0.2581, 0.8406], ["Si", 0.5729, 0.0174, 0.571], ["Si", 0.131, 0.1206, 0.8471], ["O", 0.4279, 0.5809, 0.8837], ["O", 0.349, 0.9477, 0.8944], ["O", 0.851, 0.8236, 0.5349]]}, "structure_after_r2scan": {"lattice_angstrom": [[11.771, 0.0, 0.0], [0.0, 11.771, 0.0], [0.0, 0.0, 34.009]], "sites_fractional": [["Al", 0.997, 0.971, 0.4417], ["In", 0.2054, 0.2138, 0.4303], ["Al", 0.9954, 0.4856, 0.4408], ["In", 0.2723, 0.76, 0.4171], ["Al", 0.4729, 0.9977, 0.4258], ["In", 0.7777, 0.2666, 0.4365], ["Al", 0.5321, 0.4857, 0.4327], ["In", 0.7637, 0.7758, 0.4254], ["As", 0.1005, 0.3698, 0.3909], ["As", 0.3744, 0.1387, 0.3867], ["As", 0.1118, 0.8667, 0.3851], ["As", 0.4034, 0.6088, 0.3902], ["As", 0.6352, 0.3665, 0.3874], ["As", 0.903, 0.1283, 0.395], ["As", 0.6017, 0.8739, 0.3874], ["As", 0.89, 0.6163, 0.3939], ["Al", 0.9957, 0.2475, 0.3457], ["In", 0.2491, 0.999, 0.3452], ["Al", 0.9952, 0.742, 0.3464], ["In", 0.2465, 0.4946, 0.3484], ["Al", 0.503, 0.2527, 0.3458], ["In", 0.757, 0.0068, 0.3506], ["Al", 0.499, 0.7457, 0.3444], ["In", 0.7567, 0.5033, 0.3461], ["As", 0.1142, 0.125, 0.3029], ["As", 0.3858, 0.375, 0.3029], ["As", 0.1142, 0.625, 0.3029], ["As", 0.3858, 0.875, 0.3029], ["As", 0.6142, 0.125, 0.3029], ["As", 0.8858, 0.375, 0.3029], ["As", 0.6142, 0.625, 0.3029], ["As", 0.8858, 0.875, 0.3029], ["Al", 0.0, 0.0, 0.2596], ["In", 0.25, 0.25, 0.2596], ["Al", 0.0, 0.5, 0.2596], ["In", 0.25, 0.75, 0.2596], ["Al", 0.5, 0.0, 0.2596], ["In", 0.75, 0.25, 0.2596], ["Al", 0.5, 0.5, 0.2596], ["In", 0.75, 0.75, 0.2596], ["As", 0.1142, 0.375, 0.2163], ["As", 0.3858, 0.125, 0.2163], ["As", 0.1142, 0.875, 0.2163], ["As", 0.3858, 0.625, 0.2163], ["As", 0.6142, 0.375, 0.2163], ["As", 0.8858, 0.125, 0.2163], ["As", 0.6142, 0.875, 0.2163], ["As", 0.8858, 0.625, 0.2163], ["Al", 0.0, 0.25, 0.1731], ["In", 0.25, 0.0, 0.1731], ["Al", 0.0, 0.75, 0.1731], ["In", 0.25, 0.5, 0.1731], ["Al", 0.5, 0.25, 0.1731], ["In", 0.75, 0.0, 0.1731], ["Al", 0.5, 0.75, 0.1731], ["In", 0.75, 0.5, 0.1731], ["As", 0.1142, 0.125, 0.1298], ["As", 0.3858, 0.375, 0.1298], ["As", 0.1142, 0.625, 0.1298], ["As", 0.3858, 0.875, 0.1298], ["As", 0.6142, 0.125, 0.1298], ["As", 0.8858, 0.375, 0.1298], ["As", 0.6142, 0.625, 0.1298], ["As", 0.8858, 0.875, 0.1298], ["Al", 0.0063, 0.9958, 0.0892], ["In", 0.2471, 0.254, 0.0839], ["Al", 0.9944, 0.5024, 0.0861], ["In", 0.247, 0.7534, 0.0875], ["Al", 0.494, 0.0066, 0.0868], ["In", 0.7413, 0.2602, 0.0863], ["Al", 0.4947, 0.5014, 0.0848], ["In", 0.7431, 0.7602, 0.086], ["As", 0.0935, 0.3679, 0.0408], ["As", 0.3921, 0.132, 0.0392], ["As", 0.1164, 0.8779, 0.0427], ["As", 0.3831, 0.6371, 0.0412], ["As", 0.6049, 0.3819, 0.0377], ["As", 0.906, 0.1403, 0.0544], ["As", 0.6055, 0.8898, 0.0431], ["As", 0.8816, 0.6339, 0.0428], ["Al", 0.9385, 0.263, 0.9928], ["In", 0.2627, 0.9923, 0.9998], ["Al", 0.0028, 0.753, 0.9998], ["In", 0.2122, 0.529, 0.0118], ["Al", 0.5002, 0.2524, 0.9889], ["In", 0.7574, 0.035, 0.0149], ["Al", 0.4954, 0.7689, 0.9958], ["In", 0.705, 0.5589, 0.0037], ["O", 0.6313, 0.6279, 0.8848], ["Si", 0.048, 0.4022, 0.5733], ["O", 0.7885, 0.5632, 0.9386], ["Si", 0.5785, 0.744, 0.5761], ["O", 0.2081, 0.8519, 0.4922], ["O", 0.8454, 0.4337, 0.7248], ["Si", 0.6012, 0.3294, 0.8085], ["O", 0.9266, 0.8367, 0.9685], ["O", 0.5211, 0.5775, 0.6633], ["O", 0.8093, 0.5674, 0.7843], ["Si", 0.1882, 0.5212, 0.5058], ["Si", 0.4165, 0.3879, 0.4983], ["O", 0.2488, 0.1035, 0.8527], ["O", 0.387, 0.6956, 0.7682], ["O", 0.158, 0.3664, 0.7814], ["O", 0.2268, 0.7295, 0.7126], ["O", 0.7062, 0.4968, 0.6667], ["Si", 0.0592, 0.3229, 0.8108], ["O", 0.8902, 0.4214, 0.4718], ["O", 0.9927, 0.7756, 0.8264], ["Si", 0.8306, 0.4345, 0.7729], ["Si", 0.1182, 0.7667, 0.6856], ["O", 0.0483, 0.7744, 0.5394], ["Si", 0.2555, 0.4628, 0.7815], ["Si", 0.917, 0.832, 0.7342], ["O", 0.8625, 0.3473, 0.6534], ["O", 0.5944, 0.4577, 0.5954], ["Si", 0.07, 0.8631, 0.8017], ["O", 0.5933, 0.0727, 0.5328], ["O", 0.4024, 0.1321, 0.9067], ["Si", 0.8411, 0.0011, 0.6674], ["O", 0.9052, 0.9719, 0.6263], ["O", 0.7434, 0.7758, 0.9289], ["O", 0.5074, 0.4589, 0.5235], ["Si", 0.7491, 0.6597, 0.9055], ["Si", 0.0539, 0.4721, 0.8803], ["O", 0.7052, 0.9908, 0.6615], ["O", 0.2929, 0.0477, 0.6937], ["O", 0.599, 0.1908, 0.9581], ["O", 0.2101, 0.244, 0.9231], ["Si", 0.7263, 0.6627, 0.7648], ["O", 0.4213, 0.9609, 0.5638], ["Si", 0.493, 0.0096, 0.7913], ["O", 0.1866, 0.8031, 0.7856], ["O", 0.8687, 0.9382, 0.899], ["Si", 0.346, 0.2552, 0.9182], ["O", 0.8447, 0.1772, 0.6032], ["O", 0.3514, 0.9185, 0.4425], ["O", 0.8222, 0.0889, 0.837], ["O", 0.2394, 0.1599, 0.5615], ["O", 0.2427, 0.8267, 0.5684], ["O", 0.7308, 0.4866, 0.523], ["O", 0.3053, 0.4662, 0.4922], ["O", 0.4456, 0.0384, 0.8347], ["O", 0.9064, 0.4047, 0.9772], ["Si", 0.9723, 0.6889, 0.8612], ["O", 0.4909, 0.8759, 0.7847], ["O", 0.0277, 0.1904, 0.9624], ["O", 0.9883, 0.9027, 0.7663], ["O", 0.7458, 0.9734, 0.9604], ["O", 0.6614, 0.018, 0.8702], ["O", 0.0566, 0.1112, 0.8899], ["O", 0.8745, 0.921, 0.7025], ["Si", 0.356, 0.8237, 0.9246], ["O", 0.1452, 0.0309, 0.4492], ["O", 0.3239, 0.9164, 0.6317], ["O", 0.1743, 0.0934, 0.6315], ["O", 0.102, 0.6603, 0.9745], ["Si", 0.7257, 0.2221, 0.9446], ["O", 0.3914, 0.2674, 0.5194], ["O", 0.1421, 0.5311, 0.9123], ["O", 0.7331, 0.9563, 0.4879], ["O", 0.6751, 0.2119, 0.6539], ["O", 0.8317, 0.0075, 0.5538], ["O", 0.2223, 0.6467, 0.5221], ["Si", 0.2808, 0.186, 0.5173], ["O", 0.7136, 0.3721, 0.7855], ["Si", 0.1187, 0.1421, 0.9322], ["Si", 0.9953, 0.6107, 0.6273], ["O", 0.3152, 0.0616, 0.4986], ["O", 0.461, 0.3728, 0.4538], ["Si", 0.6118, 0.088, 0.6519], ["Si", 0.9041, 0.0593, 0.5889], ["O", 0.7317, 0.187, 0.4862], ["O", 0.0955, 0.9692, 0.8292], ["O", 0.3492, 0.4318, 0.7486], ["O", 0.8704, 0.1337, 0.6777], ["O", 0.6589, 0.6119, 0.7272], ["O", 0.6195, 0.6983, 0.7918], ["Si", 0.6827, 0.0965, 0.8306], ["Si", 0.6087, 0.5464, 0.514], ["O", 0.2493, 0.7364, 0.9227], ["O", 0.0642, 0.1862, 0.815], ["O", 0.0317, 0.0811, 0.5736], ["O", 0.0279, 0.5696, 0.848], ["Si", 0.3609, 0.0475, 0.872], ["O", 0.4458, 0.7562, 0.5908], ["O", 0.5072, 0.2877, 0.7767], ["O", 0.513, 0.0756, 0.684], ["Si", 0.6561, 0.0743, 0.4905], ["O", 0.422, 0.0647, 0.7559], ["Si", 0.8387, 0.4605, 0.6781], ["Si", 0.4993, 0.6608, 0.8816], ["Si", 0.4138, 0.4418, 0.856], ["O", 0.6477, 0.6798, 0.6112], ["O", 0.383, 0.8565, 0.9713], ["O", 0.006, 0.7477, 0.7128], ["Si", 0.8645, 0.4699, 0.5173], ["O", 0.1879, 0.2425, 0.4888], ["Si", 0.4483, 0.3432, 0.7382], ["Si", 0.2504, 0.706, 0.7591], ["O", 0.5914, 0.6679, 0.5365], ["O", 0.0482, 0.5002, 0.6066], ["O", 0.4602, 0.7201, 0.841], ["O", 0.1381, 0.4419, 0.5404], ["O", 0.3958, 0.306, 0.9588], ["O", 0.5377, 0.4251, 0.8349], ["Si", 0.8462, 0.9316, 0.5145], ["O", 0.9365, 0.4354, 0.9012], ["O", 0.7983, 0.2083, 0.9847], ["O", 0.6262, 0.0488, 0.7907], ["Si", 0.6051, 0.5538, 0.6248], ["O", 0.6232, 0.8732, 0.5697], ["Si", 0.4056, 0.1066, 0.711], ["Si", 0.8254, 0.8807, 0.9408], ["O", 0.9236, 0.5952, 0.5213], ["Si", 0.8117, 0.2222, 0.6467], ["Si", 0.2507, 0.9697, 0.4721], ["O", 0.1364, 0.8984, 0.6722], ["Si", 0.9299, 0.7108, 0.5471], ["O", 0.0952, 0.3662, 0.8548], ["O", 0.938, 0.3739, 0.7945], ["O", 0.8402, 0.6683, 0.8703], ["O", 0.6043, 0.5709, 0.4663], ["O", 0.1977, 0.5831, 0.7706], ["O", 0.9146, 0.5647, 0.663], ["Si", 0.181, 0.7737, 0.5309], ["O", 0.3955, 0.244, 0.7115], ["O", 0.8959, 0.8801, 0.4216], ["Si", 0.2306, 0.9894, 0.6563], ["O", 0.0863, 0.2863, 0.5956], ["O", 0.9594, 0.9648, 0.4913], ["O", 0.5882, 0.6659, 0.9819], ["O", 0.1051, 0.5375, 0.4686], ["O", 0.0951, 0.6879, 0.647], ["Si", 0.5991, 0.5261, 0.6977], ["Si", 0.1341, 0.6641, 0.9273], ["O", 0.5625, 0.0654, 0.4565], ["Si", 0.3589, 0.8638, 0.5895], ["O", 0.9247, 0.3916, 0.551], ["O", 0.8076, 0.7664, 0.7521], ["O", 0.3187, 0.4723, 0.8235], ["O", 0.4688, 0.7502, 0.9158], ["O", 0.5651, 0.0653, 0.6085], ["Si", 0.796, 0.0442, 0.8828], ["Si", 0.1341, 0.1569, 0.5912], ["O", 0.5493, 0.4138, 0.7169], ["O", 0.7359, 0.3545, 0.9295], ["O", 0.3739, 0.334, 0.8805], ["O", 0.0352, 0.7255, 0.9021], ["O", 0.1856, 0.0317, 0.9485], ["Si", 0.4899, 0.7448, 0.7956], ["O", 0.7916, 0.1542, 0.9105], ["O", 0.9228, 0.6806, 0.5941], ["Si", 0.846, 0.4346, 0.9364], ["O", 0.6372, 0.2254, 0.8364], ["Si", 0.5547, 0.9945, 0.5683], ["Si", 0.1128, 0.0947, 0.8468], ["O", 0.4255, 0.5466, 0.8865], ["O", 0.3427, 0.9234, 0.8927], ["O", 0.8373, 0.7979, 0.529]]}, "definitions": "The barrier for holes is the channel's valence edge less the insulator's, and that for electrons is the insulator's conduction edge less the channel's. By our own rule, the glass's valence edge passes over one filled level for every 20 anions, which in oxides usually puts it 0.2 to 0.7 eV under the highest, and with nitrogen can put it further. Its conduction edge passes over up to as many empty levels that are spread over fewer than ten atoms.", "run_times": ["r²SCAN and HSE06 on the channel's crystal in our DFT code (8 atoms): 322 s on 16 vCPUs (Intel Xeon).", "melt, quench and vibrations of the glass with PET-MAD, 6 runs (117 atoms): 2,438 to 2,602 s each on 4 vCPUs (AMD EPYC).", "r²SCAN relaxation of the glass in our DFT code, 6 runs (117 atoms): 114 to 294 s each on 16 vCPUs (AMD EPYC, Intel Xeon).", "levels of the glass in our DFT code, once with HSE06 and twice with dielectric-dependent PBE0, 6 runs (117 atoms): 205 to 374 s each on 16 vCPUs (AMD EPYC, Intel Xeon).", "melt and quench of the insulator on the channel with PET-MAD, 10 runs (259 atoms): 1,025 to 1,640 s each on 16 vCPUs (AMD EPYC).", "r²SCAN relaxation of the stack in our DFT code, 10 runs (259 atoms): 220 to 380 s each on 16 vCPUs (AMD EPYC, Intel Xeon)."]}